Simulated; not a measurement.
{"formula": "Sr2Mg7", "space_group": "R-3m", "property": "electric field gradients and quadrupole couplings", "method": {"name": "r²SCAN", "program": "dft", "known_error": "In our tests on 74 crystals, 83 quadrupole couplings of various elements lay typically 10% from the measured ones, and within 25% four times in five, though small ones can be far off."}, "notes": ["The gradients are for atoms at rest. Vzz is the tensor's principal value of largest size. A coupling is the size of eQVzz/h, for the isotope's tabulated quadrupole moment Q (Stone, IAEA, INDC(NDS)-0833, 2021). A site's number counts its element's sites in the structure's order."], "caution": "Some of these results are doubtful; see the notes after them.", "structure": {"cell": {"a": 6.318, "c": 45.428}, "sites": [["Sr", "6c", 0, 0, 0.3491], ["Sr", "6c", 0, 0, 0.4461], ["Mg", "3a", 0, 0, 0], ["Mg", "6c", 0, 0, 0.1119], ["Mg", "6c", 0, 0, 0.2214], ["Mg", "9d", 0.5, 0, 0.5], ["Mg", "18h", 0.1662, 0.8338, 0.7237]], "relaxed_in": "r²SCAN", "starting_structure": "a calculated one from the Alexandria database"}, "values": {"sites": {"Sr1": {"Vzz_1e21_V_per_m2": -0.37, "asymmetry": 0.0, "isotope": "87Sr", "quadrupole_coupling_size_MHz": 2.71, "highest_NQR_line_MHz": 0.452}, "Sr2": {"Vzz_1e21_V_per_m2": 1.25, "asymmetry": 0.0, "isotope": "87Sr", "quadrupole_coupling_size_MHz": 9.19, "highest_NQR_line_MHz": 1.53}, "Mg1": {"Vzz_1e21_V_per_m2": -0.13, "asymmetry": 0.0, "Vzz_axis": "along c", "isotope": "25Mg", "quadrupole_coupling_size_MHz": 0.61, "highest_NQR_line_MHz": 0.183}, "Mg2": {"Vzz_1e21_V_per_m2": -0.8, "asymmetry": 0.0, "Vzz_axis": "along c", "isotope": "25Mg", "quadrupole_coupling_size_MHz": 3.86, "highest_NQR_line_MHz": 1.16}, "Mg3": {"Vzz_1e21_V_per_m2": -0.66, "asymmetry": 0.0, "Vzz_axis": "along c", "isotope": "25Mg", "quadrupole_coupling_size_MHz": 3.17, "highest_NQR_line_MHz": 0.952}, "Mg4": {"Vzz_1e21_V_per_m2": 0.64, "asymmetry": 0.14, "Vzz_axis": "at right angles to c", "isotope": "25Mg", "quadrupole_coupling_size_MHz": 3.06, "highest_NQR_line_MHz": 0.916}, "Mg5": {"Vzz_1e21_V_per_m2": 0.3, "asymmetry": 0.19, "Vzz_axis": "at right angles to c", "isotope": "25Mg", "quadrupole_coupling_size_MHz": 1.46, "highest_NQR_line_MHz": 0.435}}}, "ground_state": {"method": "r²SCAN", "program": "dft", "energy_above_hull_meV_per_atom": 14, "magnetic_order": "none"}, "notes_on_the_results": {"notes": ["At Mg1, a coarser mesh of k-points changes the gradient by 8%.", "At Mg5, a coarser mesh of k-points changes the gradient by 8%.", "At Sr1 and Sr2, a coarser mesh of k-points may change the gradient by up to a quarter, or by 0.04 × 10²¹ V/m² where it is small."]}, "run_times": {"this_property": ["r²SCAN single point with electric field gradients, 2 runs (18 atoms): 17 s (432 k-points) and 17 s (242 k-points) on 16 vCPUs (AMD EPYC)."]}}